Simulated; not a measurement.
{"material": "amorphous SiO₂/largely crystalline HfO₂ with an oxide layer of 75% Ba and 25% La", "family": "dipole layers between amorphous silica and largely crystalline hafnia", "design": {"dopant": "Ba", "codopant": "La", "share": 25}, "added_cations_1e14_per_cm2": {"Ba": 5.44, "La": 1.81}, "method": "Learned potentials made this structure. NEP89 quenched the two films, and PET-MAD relaxed them, and then, with every mass set to 25 u, melted the middle of the stack at 5000 K, held it at 3200 K for 4.5 ps, cooled it to 1400 K in 9 ps and then to 100 K, and relaxed it. r²SCAN at 500 eV (PAW, Γ point, dipole correction) then relaxed it for up to 12 steps, towards 0.12 eV/Å. Atoms tagged 0 stayed where the potentials put them, and those tagged 2 moved as one body. The undoped stacks' and crystalline oxides' values were calculated beforehand in the DFT code, with the same PAW files. A threshold shift is the vacuum step of a blank, which is the same stack with a layer of HfO₂, less this stack's.", "check_against_measurements": "This method missed its check: for six elements, differences between mean shifts were 0.32 V off, where 0.25 was allowed and predicting no change gives 0.44. That supports a large change's direction, and not its size. The other quantities are unchecked. No measured shift was compared for Ba.", "limits": "There is no silicon channel, gate metal or fixed charge, and the layer was put at the interface by hand. The potentials have no explicit long-range electrostatics. PET-MAD's energies favour large dipoles more than r²SCAN's do, so it probably exaggerates differences between layers. The slab's free faces can set its gap. The melt's height is fixed by an assumed volume for each oxide, which the added thickness mostly repeats.", "note": "This is one small glass. Its step scatters from glass to glass by 0.6 to 1.2 V, depending on the layer, so only the mean of many is a prediction. A state's shares are as the DFT code divides it among the atoms, and another division would give other shares.", "zero_of_the_shifts": "The blank only adds HfO₂ to HfO₂, which should shift nothing, yet its vacuum step lies 0.26 ± 0.05 V from that of the stack with no layer, for an unknown cause. So the zero of these shifts is unsure by about that much, and those from the blank were mostly more negative than the measured ones.", "threshold_shift_of_all_cells_V": {"mean": -1.266, "standard_error": 0.076, "cells": 128, "mean_from_the_stack_with_no_layer": -1.001}, "r2SCAN": {"vacuum_step_hafnia_less_silica_eV": 0.49, "slab_gap_eV": 3.233, "highest_filled_state_shares": {"Si": 0.0, "O": 0.94, "Hf": 0.04, "Ba": 0.01, "La": 0.02}, "lowest_empty_state_shares": {"Si": 0.06, "O": 0.52, "Hf": 0.02, "Ba": 0.35, "La": 0.05}, "threshold_shift_V": -1.738, "largest_force_left_eV_per_angstrom": 0.099, "dopants": {"Ba": {"effective_coordination_number": 4.37, "oxygen_bond_angstrom": 2.599, "share_of_its_oxygens_on_Si": 0.59, "share_of_its_oxygens_on_Hf": 0.41}, "La": {"effective_coordination_number": 5.55, "oxygen_bond_angstrom": 2.432, "share_of_its_oxygens_on_Si": 0.33, "share_of_its_oxygens_on_Hf": 0.67}}, "Si_O_Si_bridges": 45, "oxygens_on_one_Si": 7, "O_O_bonds": 0}, "structure_from_the_learned_potentials": {"cell_angstrom": [10.5, 10.5, 30.0], "elements": "Si O O O O O O Si O Si O O Si O Si Si O O O O O O O Si O Si Si Si O Si O O Si O Si O O O Si Si O O O O O O Si Si O O O O O O Si Si O O O O O Si Si O O O O Si O Si O Si Hf O O Hf O O Hf Hf Hf O O Hf O O Hf O O O O O O Hf Hf O O Hf O O O O O O O O Hf O O Hf O O Hf Hf O O Hf O O O O O O Hf O Hf O O O Hf O O O Hf Hf Hf Hf O O O O O Hf Hf O O O Ba O O Ba O O La Ba O O Ba Ba La Ba", "tags": "11101010101011101001100101010110001111101001011000011100110100110100000121111222111222112121221211121112111222122122121122212111121221212121222211111111111111111", "positions_angstrom": [[7.138, 4.498, 12.142], [0.251, 9.261, 11.843], [5.46, 8.831, 12.706], [4.388, 4.452, 6.29], [2.827, 8.497, 12.081], [7.135, 4.186, 6.223], [0.943, 2.344, 9.766], [8.097, 5.47, 6.599], [6.448, 1.532, 9.96], [2.338, 1.19, 6.035], [6.363, 9.181, 10.342], [5.652, 2.505, 7.668], [5.876, 7.73, 9.791], [7.155, 6.752, 9.913], [1.21, 3.136, 13.254], [0.326, 8.301, 8.66], [8.218, 8.545, 12.034], [5.387, 7.601, 8.268], [7.51, 8.94, 7.201], [7.112, 0.359, 12.412], [4.208, 6.607, 13.275], [2.685, 3.723, 8.003], [7.8, 0.941, 7.792], [10.445, 6.025, 13.69], [9.202, 10.196, 5.646], [6.833, 9.389, 11.925], [0.176, 9.542, 5.977], [4.281, 7.797, 12.206], [9.549, 5.746, 5.898], [1.846, 1.946, 11.148], [1.255, 2.65, 14.763], [5.148, 8.707, 6.006], [6.307, 1.23, 8.439], [0.181, 9.492, 7.592], [1.745, 9.318, 11.188], [5.469, 4.4, 12.381], [9.667, 8.055, 9.811], [7.41, 6.051, 12.572], [7.316, 5.287, 9.286], [5.132, 10.328, 6.262], [7.789, 3.249, 12.862], [1.743, 5.409, 6.062], [5.978, 4.854, 8.504], [0.864, 6.732, 14.784], [0.517, 6.892, 7.869], [3.249, 2.096, 10.014], [4.871, 5.197, 13.716], [0.481, 6.482, 6.295], [0.49, 7.967, 5.51], [2.345, 2.781, 5.577], [3.814, 0.568, 5.717], [4.668, 7.23, 10.742], [1.604, 8.762, 9.65], [0.613, 4.627, 13.175], [2.765, 4.144, 6.432], [6.256, 7.944, 6.937], [7.577, 4.309, 10.555], [3.928, 4.41, 14.7], [8.501, 5.274, 8.174], [2.208, 0.353, 11.383], [6.557, 0.323, 5.6], [7.849, 10.387, 6.53], [7.572, 6.375, 14.191], [9.02, 5.65, 14.447], [1.267, 0.123, 5.405], [10.141, 6.792, 12.265], [5.297, 0.058, 7.888], [2.272, 2.344, 8.748], [1.971, 1.234, 7.618], [5.749, 4.013, 7.114], [7.004, 6.656, 6.319], [9.648, 8.105, 11.464], [9.974, 2.128, 24.16], [7.392, 3.832, 16.979], [7.175, 4.009, 20.926], [0.456, 5.552, 20.445], [9.864, 7.366, 20.771], [3.577, 3.876, 24.586], [2.134, 7.375, 23.065], [4.725, 5.625, 24.152], [3.217, 3.733, 19.37], [1.834, 9.03, 18.928], [2.984, 0.117, 16.987], [9.973, 5.627, 24.168], [5.974, 5.626, 22.568], [6.016, 0.375, 24.534], [0.474, 2.032, 20.362], [1.871, 3.846, 20.966], [8.825, 7.378, 24.595], [4.709, 3.863, 20.711], [8.828, 0.384, 24.594], [1.922, 0.311, 20.864], [8.826, 3.876, 24.59], [4.723, 9.122, 24.158], [0.482, 9.103, 20.437], [0.724, 9.12, 22.583], [4.473, 1.74, 19.332], [8.892, 3.776, 18.406], [9.588, 5.774, 18.8], [0.768, 3.878, 24.533], [7.204, 7.391, 20.942], [6.926, 6.055, 18.74], [9.821, 0.305, 20.537], [3.252, 9.124, 22.771], [6.238, 5.46, 14.655], [2.92, 7.134, 17.168], [3.15, 7.311, 19.196], [8.504, 2.128, 22.771], [0.768, 0.377, 24.533], [7.39, 7.377, 23.061], [9.697, 8.955, 18.686], [3.576, 7.375, 24.585], [9.975, 9.126, 24.17], [5.826, 5.631, 20.463], [8.503, 9.129, 22.784], [3.248, 5.626, 22.769], [8.48, 0.395, 18.764], [0.731, 2.126, 22.577], [4.377, 5.571, 18.979], [6.813, 0.342, 20.886], [0.722, 5.63, 22.581], [3.255, 2.124, 22.776], [6.017, 3.882, 24.533], [6.082, 2.287, 20.469], [3.577, 0.373, 24.589], [5.892, 9.0, 20.459], [10.193, 3.976, 16.925], [9.852, 1.888, 18.547], [1.845, 5.454, 18.972], [7.391, 0.378, 23.066], [1.887, 7.314, 20.874], [8.502, 5.628, 22.78], [6.016, 7.372, 24.529], [8.48, 7.383, 19.295], [7.388, 3.878, 23.061], [3.029, 0.327, 18.948], [4.723, 2.125, 24.165], [4.668, 7.348, 20.681], [5.977, 2.132, 22.582], [9.908, 3.779, 20.326], [0.767, 7.378, 24.543], [5.977, 9.121, 22.576], [2.139, 3.875, 23.06], [2.14, 0.374, 23.062], [7.41, 7.743, 14.944], [2.604, 2.909, 12.343], [8.105, 0.327, 16.83], [3.513, 2.015, 15.59], [4.413, 9.308, 19.137], [7.41, 2.141, 19.016], [5.053, 1.784, 11.892], [7.15, 9.034, 18.862], [3.526, 3.765, 17.328], [5.576, 5.079, 16.999], [6.187, 9.295, 16.478], [0.436, 2.11, 12.212], [1.927, 2.135, 18.958], [1.116, 8.872, 16.461], [8.826, 1.715, 10.797], [1.621, 5.111, 16.529], [8.837, 2.501, 15.26]]}, "structure_after_r2SCAN": {"cell_angstrom": [10.5, 10.5, 30.0], "elements": "Si O O O O O O Si O Si O O Si O Si Si O O O O O O O Si O Si Si Si O Si O O Si O Si O O O Si Si O O O O O O Si Si O O O O O O Si Si O O O O O Si Si O O O O Si O Si O Si Hf O O Hf O O Hf Hf Hf O O Hf O O Hf O O O O O O Hf Hf O O Hf O O O O O O O O Hf O O Hf O O Hf Hf O O Hf O O O O O O Hf O Hf O O O Hf O O O Hf Hf Hf Hf O O O O O Hf Hf O O O Ba O O Ba O O La Ba O O Ba Ba La Ba", "tags": "11101010101011101001100101010110001111101001011000011100110100110100000121111222111222112121221211121112111222122122121122212111121221212121222211111111111111111", "positions_angstrom": [[7.301, 4.302, 12.033], [0.267, 9.234, 11.796], [5.414, 8.332, 12.787], [4.388, 4.452, 6.29], [2.788, 8.279, 12.065], [7.135, 4.186, 6.223], [0.941, 2.261, 9.752], [8.097, 5.47, 6.599], [6.452, 1.454, 9.975], [2.338, 1.19, 6.035], [6.176, 9.051, 10.473], [5.652, 2.505, 7.668], [5.796, 7.612, 9.822], [7.118, 6.684, 9.945], [1.079, 3.03, 13.101], [0.326, 8.301, 8.66], [8.209, 8.584, 11.947], [5.387, 7.601, 8.268], [7.51, 8.94, 7.201], [6.787, 0.108, 12.669], [4.004, 6.155, 13.153], [2.685, 3.723, 8.003], [7.8, 0.941, 7.792], [10.409, 5.776, 13.583], [9.202, 10.196, 5.646], [6.677, 9.154, 12.065], [0.176, 9.542, 5.977], [4.178, 7.433, 12.18], [9.549, 5.746, 5.898], [1.857, 1.795, 11.099], [1.197, 2.707, 14.641], [5.148, 8.707, 6.006], [6.307, 1.23, 8.439], [0.181, 9.492, 7.592], [1.782, 9.203, 11.178], [5.637, 4.34, 12.167], [9.666, 8.052, 9.799], [7.623, 5.829, 12.485], [7.336, 5.235, 9.293], [5.132, 10.328, 6.262], [7.824, 2.977, 12.725], [1.743, 5.409, 6.062], [5.978, 4.854, 8.504], [1.001, 6.179, 14.66], [0.517, 6.892, 7.869], [3.259, 2.01, 9.972], [4.974, 4.908, 13.568], [0.481, 6.482, 6.295], [0.49, 7.967, 5.51], [2.345, 2.781, 5.577], [3.814, 0.568, 5.717], [4.571, 6.983, 10.674], [1.625, 8.705, 9.622], [0.288, 4.396, 12.781], [2.765, 4.144, 6.432], [6.256, 7.944, 6.937], [7.72, 4.18, 10.445], [4.363, 3.723, 14.412], [8.501, 5.274, 8.174], [2.325, 0.215, 11.356], [6.557, 0.323, 5.6], [7.849, 10.387, 6.53], [7.631, 6.271, 14.077], [9.037, 5.529, 14.482], [1.267, 0.123, 5.405], [10.152, 6.804, 12.31], [5.297, 0.058, 7.888], [2.272, 2.344, 8.748], [1.971, 1.234, 7.618], [5.749, 4.013, 7.114], [7.004, 6.656, 6.319], [9.643, 8.072, 11.463], [9.939, 1.346, 23.969], [7.213, 2.991, 16.663], [7.127, 3.192, 20.786], [0.466, 4.835, 20.267], [9.826, 6.604, 20.595], [3.541, 3.095, 24.395], [2.099, 6.593, 22.874], [4.69, 4.843, 23.961], [3.179, 2.984, 19.156], [1.8, 8.307, 18.772], [2.951, -0.558, 16.785], [9.937, 4.845, 23.977], [5.939, 4.844, 22.376], [5.981, -0.407, 24.343], [0.405, 1.337, 20.171], [1.82, 3.059, 20.758], [8.789, 6.596, 24.404], [4.658, 3.121, 20.509], [8.793, -0.398, 24.403], [1.883, -0.422, 20.667], [8.79, 3.094, 24.399], [4.688, 8.341, 23.967], [0.436, 8.387, 20.278], [0.689, 8.338, 22.392], [4.407, 1.026, 19.11], [8.668, 3.138, 18.254], [9.82, 5.175, 18.439], [0.732, 3.097, 24.342], [7.19, 6.57, 20.722], [7.197, 4.925, 18.619], [9.78, -0.416, 20.423], [3.217, 8.342, 22.58], [6.21, 5.486, 14.548], [2.856, 6.456, 17.044], [3.142, 6.584, 19.028], [8.468, 1.346, 22.58], [0.733, -0.405, 24.342], [7.354, 6.595, 22.87], [9.63, 8.273, 18.563], [3.541, 6.593, 24.394], [9.94, 8.345, 23.979], [5.862, 4.818, 20.265], [8.467, 8.347, 22.592], [3.213, 4.844, 22.578], [8.386, -0.298, 18.705], [0.696, 1.344, 22.386], [4.473, 4.832, 18.727], [6.832, -0.444, 20.58], [0.687, 4.848, 22.39], [3.22, 1.342, 22.585], [5.982, 3.1, 24.342], [5.996, 1.52, 20.297], [3.542, -0.409, 24.398], [5.877, 8.186, 20.251], [9.916, 3.172, 16.75], [9.729, 1.157, 18.44], [1.933, 4.724, 18.871], [7.355, -0.404, 22.875], [1.858, 6.582, 20.692], [8.466, 4.846, 22.589], [5.981, 6.59, 24.338], [8.514, 6.599, 19.086], [7.352, 3.097, 22.87], [2.972, -0.397, 18.771], [4.688, 1.344, 23.974], [4.67, 6.554, 20.466], [5.942, 1.35, 22.391], [9.844, 3.131, 20.076], [0.731, 6.596, 24.352], [5.942, 8.34, 22.385], [2.103, 3.093, 22.869], [2.104, -0.408, 22.871], [7.546, 7.735, 14.607], [2.503, 2.877, 12.222], [7.956, -0.35, 16.782], [3.241, 1.43, 15.383], [4.374, 8.606, 18.991], [7.307, 1.498, 18.839], [5.025, 1.79, 11.949], [7.055, 8.079, 18.607], [3.346, 3.117, 17.076], [5.485, 4.299, 16.725], [5.992, 8.742, 16.359], [0.453, 1.797, 12.186], [1.854, 1.401, 18.741], [1.024, 8.21, 16.381], [8.794, 1.327, 10.875], [1.268, 4.509, 16.556], [8.676, 1.664, 15.152]]}, "run_times": ["melt and quench of 2 cells with the learned potential PET-MAD, 64 runs (161 atoms): 2,527 to 5,559 s each on 4 vCPUs (AMD EPYC, Intel Xeon).", "r²SCAN relaxation, 128 runs (161 atoms): 138 to 1,475 s each on 16 vCPUs (AMD EPYC, Intel Xeon).", "HSE06 single point, 4 runs (161 atoms): 414 to 770 s each on 16 vCPUs (AMD EPYC, Intel Xeon)."]}